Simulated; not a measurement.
{"step": "HCOOH* + I* → HCOO* + HI*", "face": "Cu(111)", "about": "Part of a network of reactions for the thermal atomic layer deposition of Cu on itself. The slab was cut from the crystal at rev-vdW-DF2's lattice (a = 3.608 Å), and is 6.2 Å thick, with its lowest 50% of atoms held. In rev-vdW-DF2's tests of this slab with Cl, CO and an adatom, a finer k-mesh than the energies' moved an energy of adsorption by up to 0.02 eV (1.4%), a wider cell (where the site was the same) by 0.03 eV (2.2%), and more held layers by 0.04 eV (3.0%), where the percentages are of those energies' mean size.", "method": "Plane-wave PAW DFT in our DFT code. rev-vdW-DF2 made the structures and vibrations, from starts that learned potentials proposed, and r²SCAN+rVV10, optB88-vdW and RPBE are single points on those structures. optB88-vdW is close kin to rev-vdW-DF2, so their agreement shows little, and RPBE has no dispersion, so it binds large fragments too weakly. A star marks what is adsorbed. Each fragment is alone in its cell on a clean face, where a film that grows is crowded and rough. Energies are electronic, with no zero-point energy unless they say so. The slab is Cu64, with its lowest 32 atoms held, in a cell of 0.90 nm² by 25 Å, with a dipole correction. Its k-mesh is 2×2 shifted for structures and 4×4 shifted for energies, which are extrapolated from a Gaussian smearing of 0.2 eV. Each energy had a search for lower electronic states. rev-vdW-DF2's also tested for a magnet, and the other methods have spin only where it found one. Wavenumbers are with the slab held still, so by the reduced mass the stretch of a bond to one of its atoms is too low, by up to about half where that atom is much the lighter. Reactants and products are each at their lowest found, and apart, from runs that aren't among those timed here. Atoms count as bonded within 1.22 times the sum of their covalent radii plus 0.1 Å, and hollows of different stacking aren't told apart.", "search": "The learned potential PET-MAD began 36 scans and 80 guesses with the bonds half made, and refined the lowest, which it also tried at 24 other places. Another learned potential climbed from 32 copies of the lowest tops. DFT tried 2 of the lowest paths, and a lower one may exist. Moves between sites and conformers are taken to be faster than the step. One calculator jumped between all these structures, which is the likely cause of any warning on its trajectory's energy.", "known_errors": ["Against 15 barriers of small molecules on Ru, Rh, Ir and NiAl, derived from measurements (three are those of functionals that match molecular beams, one of them RPBE), the mean absolute error was 0.41 eV (46% of the mean size) in rev-vdW-DF2, 0.50 (55%) in r²SCAN+rVV10, 0.35 (39%) in optB88-vdW and 0.16 (18%) in RPBE. On average rev-vdW-DF2 put the 7 from the gas 0.56 eV (77%) too low, the 5 splittings on the surface 0.29 eV (31%) too low and the 3 recombinations 0.28 eV (22%) too high. In rev-vdW-DF2, 29 differences between them of over 0.2 eV (0.87 on average) were 58% off, and 86% had the right sign. So rev-vdW-DF2 missed our pass mark (0.2 eV and 25%, with differences under 50% off and 85% right in sign). RPBE met it. Trends between faces are barely tested. No measured case had a halogen, a precursor or a large ligand, or was on Mo or a silicide.", "A random 162 steps were searched again on PET-MAD alone, about three times as hard and from another seed. In rev-vdW-DF2 its top was over 0.1 eV lower (about 14% of a typical barrier) in 24, and that much higher in 11. Only 10 of the lower ones were converged saddles that lead to the products, and those were at most 0.5 eV lower.", "As a test of the program alone, VASP made r²SCAN+rVV10 single points on the same structures for 1099 steps of smaller fragments without spin. Its barriers differed from our DFT code's by a mean 0.004 eV (0.6% of their mean size), and by at most 0.03."], "outcome": "The top is a saddle that was converged on DFT's forces, with a negative curvature along its mode. DFT relaxations from its two sides gave the structures before and after it. Those could stop at 0.05 eV/Å, so either may be a shelf and no true minimum.", "top_above_the_reactants_eV": {"rev-vdW-DF2": 1.11, "r²SCAN+rVV10": 1.23, "optB88-vdW": 1.02, "RPBE": 1.15, "range": "0.21 eV, 19% of their mean size (0.21 eV without RPBE)"}, "reaction_energy_eV": {"rev-vdW-DF2": 1.23, "r²SCAN+rVV10": 1.32, "optB88-vdW": 1.16, "RPBE": 1.28, "range": "0.16 eV, 13% of their mean size (0.16 eV without RPBE)", "signs": "agree"}, "rates": {"about": "By transition-state theory, at kT/h over the highest in free energy of the top and the two sides, with no tunnelling, diffusion or count of equivalent paths. Where two fragments meet, a constant is per site, and is to be multiplied by both coverages. The adsorbate's atoms vibrate harmonically on a rigid slab, with imaginary modes and those under 50 cm⁻¹ raised to that, which understates the entropy of what is loosely bound.", "°C": [200, 300, 400], "forward": {"rev-vdW-DF2_zero_point_change_to_the_top_eV": -0.13, "rev-vdW-DF2_prefactor_over_the_top_at_300_°C_per_s": "9.2e+11", "log10_rate_constant_per_s": {"rev-vdW-DF2": [1.5, 3.4, 4.7], "r²SCAN+rVV10": [0.2, 2.3, 3.8], "optB88-vdW": [2.4, 4.2, 5.4], "RPBE": [1.1, 3.0, 4.4], "range": [2.2, 1.9, 1.6], "range_without_RPBE": [2.2, 1.9, 1.6]}}, "backward": {"rev-vdW-DF2_zero_point_change_to_the_top_eV": 0.01, "rev-vdW-DF2_prefactor_over_the_top_at_300_°C_per_s": "4.1e+11", "log10_rate_constant_per_s": {"rev-vdW-DF2": [12.8, 12.6, 12.4], "r²SCAN+rVV10": [12.5, 12.3, 12.2], "optB88-vdW": [13.0, 12.8, 12.6], "RPBE": [12.9, 12.7, 12.5], "range": [0.5, 0.5, 0.4], "range_without_RPBE": [0.5, 0.5, 0.4]}}}, "in_rev-vdW-DF2": {"apart": {"HCOOH*": "O to 1 Cu", "I*": "I to 3 Cu", "HI*": "I to 1 Cu", "HCOO*": "O to 1 Cu (×2)"}, "along_the_path": {"before": {"eV_against_the_top_on_the_structures_mesh": -0.88, "parting_O4–H5_Å": 0.99, "forming_H5–I6_Å": 2.77, "bonded": "I to 3 Cu"}, "top": {"eV_against_the_top_on_the_structures_mesh": 0.0, "parting_O4–H5_Å": 2.55, "forming_H5–I6_Å": 1.65, "bonded": "O to 1 Cu (×2)"}, "after": {"eV_against_the_top_on_the_structures_mesh": -0.08, "parting_O4–H5_Å": 3.56, "forming_H5–I6_Å": 1.64, "bonded": "O to 1 Cu (×2); I to 1 Cu"}}, "at_the_top": {"bonds_to_the_slab_Å": {"O1–Cu(s)": [2.03], "O4–Cu(s)": [2.03]}, "own_bonds_Å": {"O1–C2": 1.26, "C2–H3": 1.11, "C2–O4": 1.27, "H5–I6": 1.65}, "bader_charge_e": -0.56, "bader_charges_e": {"O1": -1.15, "C2": 1.59, "H3": 0.06, "O4": -1.16, "H5": -0.01, "I6": 0.11}, "work_function_eV": {"clean": 5.02, "with_it": 4.45}, "d_band_centre_of_the_bonded_atoms_when_clean_eV": -2.44, "largest_move_of_a_slab_atom_Å": 0.13, "wavenumbers_cm-1": "28i 12 41 66 92 100 238 255 268 285 285 744 979 1304 1325 1504 2081 2902", "structure_Å": "O1 0.00 0.00 2.14; C2 -0.57 -0.99 2.69; H3 -0.56 -1.00 3.80; O4 -1.13 -1.97 2.13; H5 -2.34 -4.12 2.79; I6 -3.14 -5.54 2.98; Cu(s) 0.10 0.18 0.13; Cu(s) -1.19 -2.06 0.10"}}, "notes": ["In rev-vdW-DF2, r²SCAN+rVV10, optB88-vdW, RPBE the top lies below the reactants or the products, so the barrier is only the rise to the higher of those."], "run_times": ["a search for a fragment's poses with the learned potential PET-MAD (69 atoms): 529 s on 16 vCPUs (AMD EPYC).", "a search for a step's saddles with the learned potential PET-MAD (70 atoms): 2,618 s on 16 vCPUs (Intel Xeon).", "rev-vdW-DF2 search for a saddle and its ends in our DFT code, with the learned potential PET-MAD choosing the steps, 2 runs (70 atoms): 991 to 1,002 s each on 16 vCPUs (AMD EPYC, Intel Xeon).", "rev-vdW-DF2 relaxation of a slab in our DFT code (64 atoms): 33 s on 16 vCPUs (AMD EPYC).", "rev-vdW-DF2 single point on a slab in our DFT code, with a search for lower electronic states, 3 runs (64 to 70 atoms): 22 to 1,362 s each on 16 vCPUs (AMD EPYC, Intel Xeon).", "r²SCAN+rVV10 single point on a slab in our DFT code, with a search for lower electronic states, 2 runs (64 to 70 atoms): 174 to 210 s each on 16 vCPUs (AMD EPYC).", "optB88-vdW single point on a slab in our DFT code, with a search for lower electronic states, 2 runs (64 to 70 atoms): 67 to 73 s each on 16 vCPUs (AMD EPYC, Intel Xeon).", "RPBE single point on a slab in our DFT code, with a search for lower electronic states, 2 runs (64 to 70 atoms): 50 to 141 s each on 16 vCPUs (AMD EPYC, Intel Xeon).", "searches for saddles and their ends with a learned potential, and not DFT (70 atoms): 47 s on one shared H100.", "rev-vdW-DF2 force constants of an adsorbate by finite differences in our DFT code (70 atoms): 1,230 s on 16 vCPUs (Intel Xeon)."]}